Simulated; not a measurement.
{"series": "Ions by the loss of C2H4 from MF4(C2H4), in the gas", "what_changes": "the central atom, M", "about": "These values are gathered from the members' own records, and the series may have further members that aren't given here. A pair of members is compared in the methods that have both. The methods disagree on it if two put it in opposite orders, each by more than any stated margin, and it's otherwise too close to tell if one is within that margin. Signs are counted likewise. A percentage is null where the mean size is within the margin. Agreement between methods doesn't show that they're right.", "quantities": [{"quantity": "the threshold at 0 K of dissociative ionisation, in eV", "methods_and_checks": ["A threshold is the least energy that an electron has to bring for the parts at rest, with no barrier or resonance calculated, and a negative one means that the step gives out energy. Single points in PySCF, in a triple-zeta basis with diffuse functions (quadruple zeta for CCSD(T)), on ωB97X-D3(BJ) structures, with a shared spin–orbit shift and, unless the value is vertical, zero-point energy. A member may never have been made. Each ion has the lowest form that any start reached. Other isomers weren't searched for, and may lie lower. The check that follows covers only the members that are marked as within it. On 16 measured thresholds of dissociative ionisation (of halomethanes, three hydrides and three carbonyls), ωB97M-V is off by a mean of 0.25 eV (2.1%), which passes the limit of 3% that was set beforehand, as do its trends."], "members": [{"member": "e⁻ + TiF4(C2H4) → TiF4⁺ + C2H4 + 2 e⁻", "ωB97M-V": 14.53, "PBE0-D3(BJ)": 14.45, "r²SCAN-D4": 14.48, "B2GP-PLYP-D3(BJ)": 14.56, "CCSD(T)": 14.63}, {"member": "e⁻ + ZrF4(C2H4) → ZrF4⁺ + C2H4 + 2 e⁻", "ωB97M-V": 14.14, "PBE0-D3(BJ)": 13.95, "r²SCAN-D4": 13.79, "B2GP-PLYP-D3(BJ)": 14.38, "CCSD(T)": 14.44}, {"member": "e⁻ + HfF4(C2H4) → HfF4⁺ + C2H4 + 2 e⁻", "ωB97M-V": 14.4, "PBE0-D3(BJ)": 14.2, "r²SCAN-D4": 14.08, "B2GP-PLYP-D3(BJ)": 14.63, "CCSD(T)": 14.66}, {"member": "e⁻ + SnF4(C2H4) → SnF4⁺ + C2H4 + 2 e⁻", "ωB97M-V": 14.39, "PBE0-D3(BJ)": 14.2, "r²SCAN-D4": 14.04, "B2GP-PLYP-D3(BJ)": 14.59, "CCSD(T)": 14.66}], "agreement": {"margin": 0.05, "all methods": {"on_each_member's_sign": {"agree": 4, "disagree": 0}, "on_each_pair's_order": {"agree": 3, "disagree": 1, "too_close_to_tell": 2}}, "PBE0-D3(BJ) against ωB97M-V": {"on_each_member's_sign": {"agree": 4, "disagree": 0}, "on_each_pair's_order": {"agree": 5, "disagree": 0, "too_close_to_tell": 1}, "mean_difference": -0.165, "mean_absolute_difference_as_percent_of_the_mean_size": 1.1, "mean_absolute_difference_in_changes_between_members_as_percent_of_their_mean_size": 30.5}, "r²SCAN-D4 against ωB97M-V": {"on_each_member's_sign": {"agree": 4, "disagree": 0}, "on_each_pair's_order": {"agree": 5, "disagree": 0, "too_close_to_tell": 1}, "mean_difference": -0.268, "mean_absolute_difference_as_percent_of_the_mean_size": 1.9, "mean_absolute_difference_in_changes_between_members_as_percent_of_their_mean_size": 78.8}, "B2GP-PLYP-D3(BJ) against ωB97M-V": {"on_each_member's_sign": {"agree": 4, "disagree": 0}, "on_each_pair's_order": {"agree": 3, "disagree": 1, "too_close_to_tell": 2}, "mean_difference": 0.175, "mean_absolute_difference_as_percent_of_the_mean_size": 1.2, "mean_absolute_difference_in_changes_between_members_as_percent_of_their_mean_size": 55.9}, "CCSD(T) against ωB97M-V": {"on_each_member's_sign": {"agree": 4, "disagree": 0}, "on_each_pair's_order": {"agree": 3, "disagree": 0, "too_close_to_tell": 3}, "mean_difference": 0.232, "mean_absolute_difference_as_percent_of_the_mean_size": 1.6, "mean_absolute_difference_in_changes_between_members_as_percent_of_their_mean_size": 51.7}}}, {"quantity": "the threshold at 0 K of dissociative attachment, with the electron on what remains, in eV", "methods_and_checks": ["A threshold is the least energy that an electron has to bring for the parts at rest, with no barrier or resonance calculated, and a negative one means that the step gives out energy. Single points in PySCF, in a triple-zeta basis with diffuse functions (quadruple zeta for CCSD(T)), on ωB97X-D3(BJ) structures, with a shared spin–orbit shift and, unless the value is vertical, zero-point energy. A member may never have been made. Each ion has the lowest form that any start reached. Other isomers weren't searched for, and may lie lower. Thresholds of attachment aren't checked against measurements."], "members": [{"member": "e⁻ + TiF4(C2H4) → TiF4⁻ + C2H4", "ωB97M-V": -1.61, "PBE0-D3(BJ)": -1.43, "r²SCAN-D4": -0.98, "B2GP-PLYP-D3(BJ)": -1.47, "CCSD(T)": -1.49}, {"member": "e⁻ + ZrF4(C2H4) → ZrF4⁻ + C2H4", "ωB97M-V": -0.22, "PBE0-D3(BJ)": -0.25, "r²SCAN-D4": -0.25, "B2GP-PLYP-D3(BJ)": -0.2, "CCSD(T)": -0.24}, {"member": "e⁻ + HfF4(C2H4) → HfF4⁻ + C2H4", "ωB97M-V": -0.02, "PBE0-D3(BJ)": -0.08, "r²SCAN-D4": -0.07, "B2GP-PLYP-D3(BJ)": -0.02, "CCSD(T)": -0.08}, {"member": "e⁻ + SnF4(C2H4) → SnF4⁻ + C2H4", "ωB97M-V": -2.11, "PBE0-D3(BJ)": -2.13, "r²SCAN-D4": -2.13, "B2GP-PLYP-D3(BJ)": -2.11, "CCSD(T)": -2.03}], "agreement": {"margin": 0.05, "all methods": {"on_each_member's_sign": {"agree": 3, "disagree": 0, "too_close_to_tell": 1}, "on_each_pair's_order": {"agree": 6, "disagree": 0}}, "PBE0-D3(BJ) against ωB97M-V": {"on_each_member's_sign": {"agree": 3, "disagree": 0, "too_close_to_tell": 1}, "on_each_pair's_order": {"agree": 6, "disagree": 0}, "mean_difference": 0.0175, "mean_absolute_difference_as_percent_of_the_mean_size": 7.3, "mean_absolute_difference_in_changes_between_members_as_percent_of_their_mean_size": 9.5}, "r²SCAN-D4 against ωB97M-V": {"on_each_member's_sign": {"agree": 3, "disagree": 0, "too_close_to_tell": 1}, "on_each_pair's_order": {"agree": 6, "disagree": 0}, "mean_difference": 0.133, "mean_absolute_difference_as_percent_of_the_mean_size": 18.4, "mean_absolute_difference_in_changes_between_members_as_percent_of_their_mean_size": 26.8}, "B2GP-PLYP-D3(BJ) against ωB97M-V": {"on_each_member's_sign": {"agree": 3, "disagree": 0, "too_close_to_tell": 1}, "on_each_pair's_order": {"agree": 6, "disagree": 0}, "mean_difference": 0.04, "mean_absolute_difference_as_percent_of_the_mean_size": 4.0, "mean_absolute_difference_in_changes_between_members_as_percent_of_their_mean_size": 5.7}, "CCSD(T) against ωB97M-V": {"on_each_member's_sign": {"agree": 3, "disagree": 0, "too_close_to_tell": 1}, "on_each_pair's_order": {"agree": 6, "disagree": 0}, "mean_difference": 0.03, "mean_absolute_difference_as_percent_of_the_mean_size": 7.1, "mean_absolute_difference_in_changes_between_members_as_percent_of_their_mean_size": 8.4}}}]}